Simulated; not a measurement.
{"formula": "Rb2Ac2PaSe6", "space_group": "C2/m", "property": "effective masses", "method": {"name": "r²SCAN+rVV10 without spin–orbit coupling or phonons, as the bare bands' conductivity masses, averaged over each edge's carriers at 300 K", "program": "The DFT code and BoltzTraP2 26.3.1"}, "notes": ["A carrier's mass is the harmonic mean over directions.", "The distance to the next band is the least at one k-point, among the states within 0.1 eV of the edge.", "A density-of-states mass is that of one band with both spins which would hold as many carriers.", "The moments are held in their order, which a real crystal may have lost at 300 K. Another order, even of nearly the same energy, can halve or double a heavy mass.", "Values are capped at 50 mₑ. A heavier mass is only rough, and the interpolation's noise can make it far too light.", "In reality an actinide's 5f bands are much changed by spin–orbit coupling and by correlation, which are left out, so the figures for any edge that is made of them are only a rough guide.", "Coordinates of k are in the reciprocal axes of the conventional cell.", "The remaining notes are on the crystal's structure and ground state.", "Few compounds of Pa have been made, so a missing competing phase is likelier than usual.", "A partly filled 5f shell has several states in r²SCAN, and a calculation can end in one that is up to 0.1 eV per atom above the lowest, with another gap and another ranking of the magnetic orders.", "r²SCAN puts the filled 5f levels of protactinium too high and the empty ones too low, so the real gap may be much wider than r²SCAN's.", "With spin–orbit coupling a gap in r²SCAN+rVV10 is usually too narrow, so it needn't be nearer the real one than the gap without.", "r²SCAN+rVV10 can choose the wrong magnetic order, or give one to a crystal that really has none."], "caution": "Some of these results are doubtful; see the notes after them.", "structure": {"cell": {"a": 7.769, "b": 13.273, "c": 8.383, "beta": 108.15}, "sites": [["Rb", "4g", 0, 0.1711, 0], ["Ac", "4h", 0, 0.3346, 0.5], ["Pa", "2c", 0, 0, 0.5], ["Se", "4i", 0.2392, 0, 0.2982], ["Se", "8j", 0.2239, 0.157, 0.7016]], "relaxed_in": "r²SCAN+rVV10", "starting_structure": "a calculated one from the Alexandria database"}, "values": {"electron_mass_mₑ": 4.0, "electron_masses_by_direction_mₑ": {"along b": 2.8, "at 3° from a": 3.0, "at 3° from the normal to the ab plane": 18}, "electron_density_of_states_mass_mₑ": 4.9, "effective_density_of_conduction_states_at_300_K_per_cm3": 2.7e+20, "conduction_bottom_at": "zone-boundary point k = (0.5, 0.5, −0.5)", "distance_to_the_next_conduction_band_of_its_spin_eV": 0.0, "distance_to_the_conduction_bottom_of_the_other_spin_eV": 0.19, "hole_mass_mₑ": "over 50", "hole_masses_by_direction_mₑ": {"at 3° from a": "over 50", "along b": "over 50", "at 3° from the normal to the ab plane": "over 50"}, "hole_density_of_states_mass_mₑ": 14, "effective_density_of_valence_states_at_300_K_per_cm3": 1.3e+21, "valence_top_at": "Γ", "distance_to_the_next_valence_band_of_its_spin_eV": 1.74, "distance_to_the_valence_top_of_the_other_spin_eV": 1.78}, "ground_state": {"method": "r²SCAN+rVV10", "program": "dft", "energy_above_hull_meV_per_atom": 57, "magnetic_order": "ferromagnetic", "kind_of_order_is_decided_in_this_method": false}, "notes_on_the_results": {"notes": ["Holes, whose edge lies at Γ: 110 mₑ at 3° from a, 160 along b and 710 at 3° from the normal to the ab plane, with a harmonic mean of 180. Their density-of-states mass, that of one band with both spins which would hold as many carriers as all their valleys do, is 13.6 mₑ. At the edge's own wavevector, the next band of its spin lies 1.91 eV lower. Among the states within 0.1 eV of the edge, that vertical distance falls to about 1.74 eV. The other spin's edge lies about 1.78 eV lower.", "HSE06 puts the conduction bottom at zone-boundary point k = (0, 1, 0), so the electrons' masses may differ from these.", "HSE06 puts the valence top at zone-boundary point k = (0, 1, 0), so the holes' masses may differ from these.", "The gap of these bands, 0.94 eV, is well under HSE06's, 2.38, so their edges may be other states than the real ones, or have other shapes.", "The remaining notes are on the crystal's structure and ground state.", "The ground state's moments on protactinium are the spins alone, without the orbital moments that spin–orbit coupling brings. The real moments on protactinium, and their order, may be quite different, or they may vanish.", "The magnetic order is undecided, since the lowest states are too close to rank with confidence. The spins lie 7.7 Å or more apart and hardly couple, so they would be paramagnetic at all but the lowest temperatures."], "on_the_method": {"known_error": "We have no test on magnets or on bands as narrow as its electrons' and holes', whose masses depend strongly on the functional, and whose real carriers often hop as small polarons."}}, "run_times": {"this_property": ["r²SCAN+rVV10 single point with band energies, 6 runs (11 atoms, 100 k-points, spin-polarised): from 31 s (bands at 30 k-points) to 2.9 min (bands at 320 k-points) on 16 vCPUs, summing to 11 min.", "BoltzTraP2, band interpolation and Boltzmann transport (11 atoms, 9 bands, 608 irreducible k-points): 27 s on 4 vCPUs (AMD EPYC).", "Together these used 2.9 vCPU-hours."]}}